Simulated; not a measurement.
{"formula": "As2S3", "space_group": "P2_1/c", "property": "point defect", "of": {"defect": "Ge on As's site", "site": ["As", "4e", 0.3762, 0.179, 0.0129]}, "method": {"name": "DD-RSH-CAM supercell at one k-point, with the atoms held where r²SCAN+rVV10 left them after a search in PBEsol, and corrected for its size", "program": "VASP 6.6.1, with our DFT code for the band gap and the permittivities, and pydefect 0.10.1 for the correction", "known_error": "Seventeen donors' levels were 0.19 eV from measured ones on average, but the six deeper than 0.1 eV were 0.4 off and the worst 1.7."}, "notes": ["VASP then ran DD-RSH-CAM on four of the defect's structures and on the perfect cell, with the atoms held. Those are the states that were stable in r²SCAN or might become so, and the hybrid hasn't tested any other charge. The valence-band top is the perfect cell's highest level, moved by r²SCAN's step from its k-point to the true top, and the gap of 3.0 eV is DD-RSH-CAM's by our DFT code. DD-RSH-CAM's share of exact exchange falls from 100% at short range to 14% at long range, which is the inverse of the crystal's electronic permittivity, and is half way between at 0.4 Å.", "Only the nearest neighbours are listed, so longer bonds may be left out.", "The remaining notes are on the crystal's structure and ground state.", "The gap in r²SCAN+rVV10 is typically 20 to 30% too narrow, by our tests."], "caution": "Some of these results are doubtful; see the notes after them.", "structure": {"cell": {"a": 4.28, "b": 9.634, "c": 12.196, "beta": 110.07}, "sites": [["As", "4e", 0.0992, 0.3075, 0.2342], ["As", "4e", 0.3762, 0.179, 0.0129], ["S", "4e", 0.0569, 0.7061, 0.1224], ["S", "4e", 0.1672, 0.1028, 0.1517], ["S", "4e", 0.3865, 0.6222, 0.9007]], "relaxed_in": "r²SCAN+rVV10", "starting_structure": "a measured one from the Crystallography Open Database"}, "values": {"host_band_gap_eV": 3.03, "stable_charges": [1, 0, -1], "transition_levels": [{"charges": "+1/0", "above_valence_band_eV": 1.21, "below_conduction_band_eV": 1.82}, {"charges": "0/-1", "above_valence_band_eV": 1.37, "below_conduction_band_eV": 1.66}]}, "ground_state": {"method": "r²SCAN+rVV10", "program": "our DFT code", "energy_above_hull_meV_per_atom": 0, "magnetic_order": "none"}, "notes_on_the_results": {"notes": ["Charges from +1 to −1 were calculated, in a supercell of 60 atoms whose images lie 9.6 Å apart. There, at one mean-value k-point, away from Γ, VASP relaxed eight defect structures with PBEsol, and then, with r²SCAN+rVV10, the best at each charge that the defect held. A relaxation stops, often at its first step in the second functional, once it is predicted to gain under 4 meV more in the first or 8 meV in the second, and that gain is counted. One that runs out of steps may have up to 50 meV left. The size correction (after Kumagai and Oba) uses a static permittivity of 5.7 to 12.7 by axis. Of two sites it is on the one that is lowest at a charge of −1, by 0.07 eV in PBEsol. Its other charges were started only there, and on another site its levels may differ.", "As the Fermi level rises through the gap, the defect's charge goes from +1 to 0, then −1. (+1/0) lies 1.21 eV above the valence-band top and 1.82 eV below the conduction-band bottom. (0/−1) lies 1.37 eV above the valence-band top and 1.66 eV below the conduction-band bottom.", "Counting from the valence-band top, the study from r²SCAN+rVV10's energies, in HSE06's gap of 2.7 eV, has (+1/0) unsettled at 0.80 eV; (0/−1) at 1.09 eV. That puts (0/−1) 1.63 eV below HSE06's conduction-band bottom. That study's energy at a charge of 0 isn't plain r²SCAN's, whose self-interaction tends to spread a carrier. The trapped hole's energy is taken from its orbital, as calculated in the same structure without that carrier.", "At a charge of −1, it has 3 S at 2.35 to 2.42 Å, where As had 3 S at 2.25 to 2.30 Å. At a charge of 0, with one unpaired electron and 46% of the atoms' spin on one Ge, it has 3 S at 2.25 to 2.29 Å, where As had 3 S at 2.25 to 2.30 Å. At a charge of +1, it has 4 S at 2.19 to 2.39 Å, where As had 3 S at 2.25 to 2.30 Å, and lies 0.6 Å off the site, and one S atom has moved 0.9 Å towards the defect's site.", "With self-interaction taken out, the study in r²SCAN traps a hole 1.09 eV from the valence-band top, at a charge of 0. Methods can differ by half an eV or more on such a carrier, even on one structure.", "The charge 0 is stable by only 0.08 eV, which is within this method's error, so it may not be stable at all."]}, "run_times": {"this_property": ["Our DFT code, r²SCAN DFPT permittivity and Born charges with their ground state (20 atoms, 45 k-points, 45-point k-mesh for the density and further k-points of its own for the field's response): 67 s on 16 vCPUs (AMD EPYC).", "Our DFT code, RPA@r²SCAN dielectric matrix at one q-point with its ground state (20 atoms, 2 k-points, 1,970 empty bands, 150 eV screening cutoff): 2.2 min on 16 vCPUs (Intel Xeon).", "Our DFT code, DD-RSH-CAM single point (20 atoms, 24 k-points): 3.2 min on 16 vCPUs (AMD EPYC).", "Our DFT code, DD-RSH-CAM's screened stand-in single point with band energies (20 atoms, 24 k-points, bands at 1 k-point): 3.7 min on 16 vCPUs (AMD EPYC).", "Our DFT code, r²SCAN single point (20 atoms, 20 k-points): 9 s on 4 vCPUs (AMD EPYC).", "Our DFT code, r²SCAN single point (20 atoms, 84 k-points): 10 s on 16 vCPUs (AMD EPYC).", "Our DFT code, r²SCAN single point with band energies, 4 runs (20 atoms): from 6 s (20 k-points, bands at 37 k-points) to 14 s (20 k-points, bands at 72 k-points) on 16 vCPUs (AMD EPYC), summing to 38 s.", "Our DFT code, HSE06 single point with band energies (20 atoms, 24 k-points, bands at 1 k-point): 3.0 min on 16 vCPUs (AMD EPYC).", "Our DFT code, r²SCAN DFPT Γ-point phonons, permittivity and Born charges with their ground state (20 atoms, 45 k-points, 45-point k-mesh for the density and further k-points of its own for the field's response): 2.1 min on 16 vCPUs (AMD EPYC).", "pydefect, finite-size charge corrections, 16 runs: 2 to 4 s each on 4 vCPUs, summing to 42 s.", "Its runs, timed or not, include those on the perfect crystal, and the semilocal search for the defect's structures."]}}